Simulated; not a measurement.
{"formula": "KPbPu2Cl8", "space_group": "P2/m", "property": "plasma frequency and Fermi velocity", "method": {"name": "r²SCAN+U (U = 1 eV on Pu)", "program": "The DFT code and BoltzTraP2 26.3.1", "known_error": "In our tests on 28 metals, its plasma frequencies missed the measured ones by 13% in the median and were mostly too high, most of all in the magnets Fe and FeSn, at 1.7 and 2.6 times the measured."}, "notes": ["BoltzTraP2 interpolated the bands from 408 irreducible k-points. The sums over the Fermi surface are at 300 K, without spin–orbit coupling. The plasma frequency is Drude's, unscreened. All electrons are taken to have one mean free path λ, which isn't calculated. Correlations that make electrons heavier are left out.", "In reality an actinide's 5f bands are much changed by spin–orbit coupling and by correlation, which are left out, so these figures are only a rough guide wherever those bands reach the Fermi level.", "These figures depend on the U, and this method can leave a real Mott insulator metallic.", "These are the figures of the magnetic order that is given, and can change much with that order.", "The remaining notes are on the crystal's structure and ground state.", "The ground state's moments on plutonium are the spins alone, without the orbital moments that spin–orbit coupling brings. The real moments on plutonium, and their order, may be quite different, and in many such metals they vanish.", "r²SCAN+U can choose the wrong magnetic order, or give one to a crystal that really has none."], "caution": "Some of these results are doubtful; see the notes after them.", "values": {"plasma_frequency_eV": 0.4, "rms_fermi_velocity_1e5_m_per_s": 0.75, "resistivity_times_mean_free_path_1e-16_ohm_m2": 251, "lowest_plasma_frequency_eV": 0.05, "highest_plasma_frequency_eV": 0.67, "resistivity_times_mean_free_path_along_best_axis_1e-16_ohm_m2": 88.8, "resistivity_times_mean_free_path_along_worst_axis_1e-16_ohm_m2": null, "spin_polarisation_of_current_percent": 100}, "structure": {"cell": {"a": 6.634, "b": 8.818, "c": 6.706, "beta": 91.09}, "sites": [["K", "1a", 0, 0, 0], ["Pb", "1b", 0, 0.5, 0], ["Pu", "2l", 0.5, 0.249, 0.5], ["Cl", "2m", 0.2752, 0, 0.635], ["Cl", "2n", 0.2692, 0.5, 0.6495], ["Cl", "4o", 0.2533, 0.2642, 0.1612]], "relaxed_in": "r²SCAN+U (U = 1 eV on Pu)", "starting_structure": "a calculated one from the Alexandria database"}, "ground_state": {"method": "r²SCAN+U", "program": "dft", "energy_above_hull_meV_per_atom": 98, "magnetic_order": "ferromagnetic", "kind_of_order_is_decided_in_this_method": false}, "notes_on_the_results": {"notes": ["The plasma frequency is 0.67 eV along b, 0.13 along [10−1] and 0.05 at 2° from [101], with a root mean square of 0.40.", "The resistivity times λ is 88.8 × 10⁻¹⁶ Ω m² along b, 1700 along [10−1] and 13000 at 2° from [101], with a harmonic mean of 251. A product of over 999 isn't given as a value, since it is only rough, and the k-mesh's noise can make it far too low.", "The mean plasma frequency is 0.40 eV for the majority spin and 0.00 eV for the minority spin, which add in squares. In these sums the two spins have 0.35 and 0.00 states per eV and atom. With one relaxation time, the current's spin polarisation is 100%, in favour of the majority spin.", "A plasma frequency under 0.2 eV may be mostly the k-mesh's noise.", "The remaining notes are on the crystal's structure and ground state.", "The magnetic order is undecided, since the lowest states are too close to rank with confidence.", "The ground state's Fermi level lies about 0.1 eV above a gap of about 0.9 eV, with 1 electron between them for every 12 atoms, and about 0.2 eV below a gap of about 0.5 eV, with 1 hole between them for every 12 atoms.", "The crystal comes out as a metal with its U, which suits insulators: a U favours moments, and an order of charges or orbitals that would open a gap can be missed.", "Spin–orbit coupling takes the ground state's density of states at the Fermi level from 0.42 to 0.50 per eV per atom."]}, "run_times": {"this_property": ["r²SCAN+U single point with band energies, 5 runs (12 atoms, 256 k-points, spin-polarised): from 1.9 min (bands at 65 k-points) to 4.6 min (bands at 408 k-points) on 16 vCPUs (Intel Xeon), summing to 17 min.", "BoltzTraP2, band interpolation and Boltzmann transport, 3 runs (12 atoms, 2 bands): from 2 s (65 irreducible k-points) to 3 s (150 irreducible k-points) on 4 vCPUs (Intel Xeon), summing to 7 s.", "Together these used 4.6 vCPU-hours."]}}